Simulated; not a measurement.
{"formula": "La2TeF4", "space_group": "R-3m", "property": "band gap under pressure", "method": {"name": "r²SCAN, from cells of slightly less and more volume with the shape and atoms relaxed, at 0 K", "program": "dft", "known_error": "In our tests of r²SCAN on nine mostly stiff crystals without moments, the gap's dE/d ln V was on average 1.0 eV from the measured one and its dE/dP 7 meV per GPa, though a soft crystal's error per GPa can be many times that."}, "notes": ["The slopes leave out spin–orbit coupling, which can change them.", "The remaining notes are on the crystal's structure and ground state.", "The gap of a halide in r²SCAN is typically 25 to 35% too narrow, by our tests.", "With spin–orbit coupling a gap in r²SCAN is usually too narrow, so it needn't be nearer the real one than the gap without."], "structure": {"cell": {"a": 4.229, "c": 24.536}, "sites": [["La", "6c", 0, 0, 0.2384], ["Te", "3a", 0, 0, 0], ["F", "6c", 0, 0, 0.1396], ["F", "6c", 0, 0, 0.4356]], "relaxed_in": "r²SCAN", "starting_structure": "a calculated one from the Alexandria database"}, "values": {"gap_slope_with_pressure_meV_per_GPa": 43.7, "gap_slope_with_log_volume_eV": -3.95, "least_direct_gap_slope_with_log_volume_eV": -3.95, "hydrostatic_bulk_modulus_GPa": 90.4}, "ground_state": {"method": "r²SCAN", "program": "dft", "energy_above_hull_meV_per_atom": 0, "band_gap_eV": 2.4, "band_gap_with_spin_orbit_eV": 2.16, "magnetic_order": "none"}, "notes_on_the_results": {"notes": ["With 2% less and more volume (steps of 0.02 in ln V), and the shape and atoms relaxed, the pressure changes by +1.89 and −1.73 GPa, which is a bulk modulus of 90.4 GPa. Each 1% of volume changes a by 0.30% and c by 0.41%.", "The r²SCAN gap changes by +77 meV when squeezed and by −81 meV when stretched, so dE/d ln V is −3.95 eV and dE/dP is 43.7 meV per GPa.", "The gap stays direct, so the least direct gap has nearly the same slope."]}, "run_times": {"this_property": ["r²SCAN relaxation in a fixed cell, 5 runs (7 atoms, 392 k-points): from 11 s (1 step) to 18 s (4 steps) on 4 vCPUs (AMD EPYC), summing to 76 s.", "r²SCAN single point with band energies, 3 runs (7 atoms, bands at 39 k-points): from 7 s to 8 s (both of those: 100 k-points) on 4 vCPUs (AMD EPYC), summing to 22 s.", "Together these used 6.5 vCPU-minutes."]}}